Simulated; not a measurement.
{"material": "amorphous Sr₀.₈Mg₀.₂O₁ on GaN", "family": "amorphous insulators on GaN and silicon carbide", "design": {"channel": "GaN", "host": "Sr", "guest": "Mg", "share": 0.2, "nitrogen": 0}, "what": "one cell of amorphous Sr₀.₈Mg₀.₂O₁", "formula": "Mg11Sr44O55", "method": "Quenched from the melt with the learned potential PET-MAD, which also gave the vibrations, and relaxed with its cell in r²SCAN (our DFT code). The gap with vibrations is from one snapshot, so its difference from the gap at rest is noisy. A gap is at Γ. It passes over one filled level for every 20 anions, and up to as many empty ones that are spread over fewer than ten atoms. Our DFT code is version 0.2.0, and VASP is version 6.6.1, in our patched build r10. PET-MAD gives forces in two ways, as the gradient of its energy and by a quicker direct prediction, which needn't agree with it. This cell was quenched with the gradient, and the glasses in the method's own check against measurements with the direct forces. The optical permittivity is from r²SCAN in VASP.", "check_against_measurements": {"summary": "Barriers for holes were compared with 18 photoemission values from three groups, mostly of simple oxides on GaN. A change of insulator within one group's values was 0.63 eV off, against 1.03 eV for predicting no change, but among the metal oxides alone it was hardly better than predicting no change. Barriers for electrons failed the same check (1.6 eV off, no better than no change), and oxynitrides, the interface's own dipole and the other properties are unchecked.", "properties": {"barrier for holes": {"bar": "missed, with an error in a change of 0.63 eV, where 0.5 was allowed and predicting no change gives 1.03", "least_change_taken_as_resolved": "0.65 eV"}}, "failed": {"barrier for electrons": "an error in a change of 1.63 eV, against a bar of 0.50 and 1.60 for predicting no change"}}, "known_limit": "Against 12 measured cases on GaN and SiC, ten of this method's conduction edges were within about 0.8 eV, as often high as low. MgO's was about 3 eV too low, and that of an oxide of Al and Ti 1.5 eV too high. So a change in the barrier for electrons between insulators was no better than predicting none.", "caveats": ["By our own rule, a cell is partly crystallised if its cations' strongest Bragg peak is over half a perfect crystal's. Glassy ones have 0.15 to 0.4 of it, and some lie between.", "The hybrid's gaps of these glasses can miss those of real films by about 2 eV either way. Silica's is 9.9 eV against a measured 8.9 (Afanas'ev and Stesmans, 2000), and MgO's barriers on GaN are 2.3 eV for holes and 0.1 for electrons, against a measured 1.2 and 2.8 (Supardan and colleagues, 2019)."], "quench_ps": 13.8, "partly_crystallised": false, "density_g_cm3": 4.068, "optical_permittivity_zz": 3.262, "gap_ev": {"r2scan": 2.652, "hse06": 3.566, "dielectric_dependent_pbe0": 4.765, "dielectric_dependent_pbe0_with_vibrations": 4.619}, "cations": {"Mg": {"anions_around": 3.909, "median_bond_angstrom": 1.977}, "Sr": {"anions_around": 5.045, "median_bond_angstrom": 2.503}}, "largest_force_left_ev_angstrom": 0.051, "structure_from_learned_potential": {"lattice_angstrom": [[12.677, 0.0, 0.0], [0.0, 12.677, 0.0], [0.0, 0.0, 12.677]], "sites_fractional": [["O", 0.5351, 0.183, 0.503], ["Mg", 0.7629, 0.7728, 0.83], ["O", 0.7752, 0.625, 0.8657], ["O", 0.8089, 0.8676, 0.2732], ["Mg", 0.0126, 0.3188, 0.8418], ["O", 0.846, 0.3728, 0.3955], ["Mg", 0.6663, 0.7499, 0.5983], ["O", 0.882, 0.3964, 0.8447], ["O", 0.5863, 0.296, 0.2882], ["Sr", 0.0015, 0.3336, 0.0635], ["O", 0.1479, 0.4985, 0.2598], ["Sr", 0.7639, 0.781, 0.1097], ["O", 0.3816, 0.2686, 0.7299], ["Sr", 0.8689, 0.0478, 0.972], ["O", 0.3093, 0.7377, 0.0277], ["O", 0.8818, 0.81, 0.7405], ["O", 0.8092, 0.0641, 0.4505], ["Sr", 0.9944, 0.8095, 0.8834], ["Mg", 0.8869, 0.7894, 0.3822], ["O", 0.3777, 0.5024, 0.9071], ["Sr", 0.5603, 0.2066, 0.6837], ["Mg", 0.3758, 0.1064, 0.0189], ["Sr", 0.7427, 0.4956, 0.7126], ["Sr", 0.7333, 0.4814, 0.9715], ["Sr", 0.2891, 0.4792, 0.4704], ["Sr", 0.2085, 0.6, 0.926], ["O", 0.0497, 0.178, 0.4469], ["O", 0.8793, 0.4681, 0.1033], ["Mg", 0.9476, 0.0872, 0.508], ["Sr", 0.0934, 0.0922, 0.7832], ["O", 0.584, 0.7479, 0.0815], ["O", 0.2911, 0.5008, 0.6596], ["Sr", 0.4105, 0.0592, 0.4394], ["O", 0.2929, 0.9859, 0.0837], ["O", 0.2802, 0.6717, 0.4886], ["Sr", 0.2742, 0.6811, 0.6749], ["Sr", 0.8894, 0.0369, 0.264], ["Sr", 0.4505, 0.4451, 0.74], ["O", 0.9231, 0.6452, 0.3397], ["Sr", 0.9497, 0.7146, 0.6098], ["O", 0.9123, 0.5277, 0.6165], ["Sr", 0.1426, 0.9336, 0.5703], ["Sr", 0.1066, 0.4767, 0.6808], ["O", 0.2372, 0.9563, 0.4104], ["O", 0.4623, 0.4348, 0.4264], ["Sr", 0.2655, 0.3115, 0.8829], ["O", 0.3432, 0.2537, 0.0535], ["Sr", 0.7128, 0.2353, 0.4513], ["Sr", 0.4787, 0.394, 0.0275], ["O", 0.6162, 0.3839, 0.8419], ["O", 0.7864, 0.1121, 0.1288], ["O", 0.5147, 0.0418, 0.037], ["O", 0.0049, 0.1932, 0.9322], ["Sr", 0.2878, 0.9091, 0.9042], ["Sr", 0.762, 0.2584, 0.8179], ["O", 0.4896, 0.0469, 0.7593], ["Sr", 0.9575, 0.5651, 0.8822], ["O", 0.069, 0.9757, 0.223], ["O", 0.2758, 0.1101, 0.8887], ["Sr", 0.2769, 0.3341, 0.2135], ["O", 0.1159, 0.4097, 0.5037], ["O", 0.0502, 0.6829, 0.0175], ["Sr", 0.033, 0.3535, 0.344], ["Sr", 0.1716, 0.1128, 0.3163], ["Sr", 0.7908, 0.5605, 0.4477], ["O", 0.7576, 0.075, 0.8212], ["Sr", 0.2052, 0.2381, 0.5697], ["Sr", 0.6164, 0.9774, 0.8911], ["Sr", 0.1407, 0.0982, 0.053], ["O", 0.0838, 0.282, 0.7141], ["O", 0.989, 0.0224, 0.6361], ["O", 0.1028, 0.2427, 0.1912], ["Sr", 0.1537, 0.8393, 0.1038], ["O", 0.0947, 0.9523, 0.9304], ["O", 0.101, 0.6639, 0.7622], ["Mg", 0.471, 0.2842, 0.4065], ["Sr", 0.928, 0.3411, 0.5764], ["Sr", 0.8082, 0.9636, 0.6701], ["Sr", 0.6692, 0.9106, 0.3991], ["O", 0.4541, 0.7011, 0.2702], ["O", 0.6125, 0.4985, 0.1093], ["O", 0.2513, 0.0618, 0.6524], ["Sr", 0.521, 0.6179, 0.45], ["O", 0.6528, 0.8331, 0.7361], ["O", 0.3813, 0.777, 0.7963], ["O", 0.1876, 0.757, 0.2712], ["O", 0.7884, 0.7799, 0.5058], ["O", 0.3243, 0.2252, 0.3839], ["Sr", 0.4811, 0.8807, 0.6788], ["Mg", 0.525, 0.4432, 0.2814], ["Mg", 0.5686, 0.6302, 0.1887], ["Sr", 0.3601, 0.8061, 0.3891], ["O", 0.647, 0.598, 0.5906], ["O", 0.8038, 0.8658, 0.9527], ["O", 0.5385, 0.8118, 0.5126], ["O", 0.7479, 0.2924, 0.6336], ["O", 0.5191, 0.9858, 0.301], ["O", 0.6394, 0.5551, 0.3149], ["Sr", 0.9997, 0.5929, 0.1748], ["Mg", 0.3528, 0.1172, 0.7546], ["O", 0.0296, 0.8244, 0.4493], ["Sr", 0.3025, 0.6202, 0.1907], ["Mg", 0.1206, 0.8792, 0.3346], ["Sr", 0.1072, 0.6408, 0.3987], ["Sr", 0.4688, 0.6787, 0.9378], ["Sr", 0.4541, 0.8836, 0.1466], ["Sr", 0.7464, 0.4139, 0.2307], ["Sr", 0.6026, 0.123, 0.1839], ["O", 0.1045, 0.4268, 0.9127], ["O", 0.4045, 0.4647, 0.1885]]}, "structure_after_r2scan": {"lattice_angstrom": [[12.546, 0.453, -0.19], [0.453, 12.718, -0.03], [-0.19, -0.03, 12.818]], "sites_fractional": [["O", 0.5441, 0.1647, 0.5009], ["Mg", 0.7618, 0.7796, 0.8181], ["O", 0.7737, 0.6339, 0.8532], ["O", 0.8077, 0.8751, 0.2771], ["Mg", 0.0128, 0.3194, 0.8393], ["O", 0.8488, 0.3769, 0.4012], ["Mg", 0.6635, 0.7685, 0.5833], ["O", 0.8841, 0.4049, 0.8775], ["O", 0.5895, 0.2851, 0.2895], ["Sr", 0.009, 0.3566, 0.0508], ["O", 0.1494, 0.5049, 0.2665], ["Sr", 0.7171, 0.8689, 0.1076], ["O", 0.3912, 0.2595, 0.7523], ["Sr", 0.8561, 0.0558, 0.9545], ["O", 0.3093, 0.7354, 0.0288], ["O", 0.8893, 0.8077, 0.7395], ["O", 0.8084, 0.0779, 0.4406], ["Sr", 0.9848, 0.8094, 0.8953], ["Mg", 0.8876, 0.7981, 0.3893], ["O", 0.3749, 0.4896, 0.9153], ["Sr", 0.5674, 0.1796, 0.6842], ["Mg", 0.3735, 0.0867, 0.0232], ["Sr", 0.7309, 0.51, 0.7126], ["Sr", 0.7442, 0.5116, 0.9852], ["Sr", 0.2929, 0.464, 0.4691], ["Sr", 0.2063, 0.5983, 0.9249], ["O", 0.0502, 0.1757, 0.4388], ["O", 0.885, 0.4674, 0.1338], ["Mg", 0.9477, 0.0929, 0.5002], ["Sr", 0.0884, 0.0916, 0.7821], ["O", 0.5891, 0.737, 0.0859], ["O", 0.3063, 0.4936, 0.6526], ["Sr", 0.4182, 0.0452, 0.4363], ["O", 0.2836, 0.9812, 0.0882], ["O", 0.2989, 0.663, 0.4861], ["Sr", 0.2829, 0.6721, 0.672], ["Sr", 0.8787, 0.0409, 0.2589], ["Sr", 0.4547, 0.4299, 0.7547], ["O", 0.9298, 0.6488, 0.3631], ["Sr", 0.9544, 0.7085, 0.6078], ["O", 0.918, 0.527, 0.6492], ["Sr", 0.1434, 0.9318, 0.5714], ["Sr", 0.1279, 0.463, 0.6863], ["O", 0.2356, 0.9584, 0.4121], ["O", 0.4711, 0.4222, 0.4295], ["Sr", 0.2829, 0.3054, 0.9044], ["O", 0.3881, 0.2326, 0.0678], ["Sr", 0.7101, 0.2509, 0.4583], ["Sr", 0.4961, 0.3892, 0.0333], ["O", 0.6244, 0.4117, 0.861], ["O", 0.7579, 0.0704, 0.112], ["O", 0.5103, 0.0007, 0.0315], ["O", 0.9934, 0.1954, 0.928], ["Sr", 0.2862, 0.9005, 0.9073], ["Sr", 0.7637, 0.2792, 0.8199], ["O", 0.4823, 0.0366, 0.7521], ["Sr", 0.9557, 0.5693, 0.8444], ["O", 0.0624, 0.9817, 0.2205], ["O", 0.2717, 0.1085, 0.8974], ["Sr", 0.2885, 0.3226, 0.2117], ["O", 0.1185, 0.4031, 0.5068], ["O", 0.0525, 0.6767, 0.0198], ["Sr", 0.0349, 0.3642, 0.3391], ["Sr", 0.1722, 0.1123, 0.3071], ["Sr", 0.7909, 0.5628, 0.4436], ["O", 0.7342, 0.0949, 0.8032], ["Sr", 0.1932, 0.223, 0.5612], ["Sr", 0.6139, 0.9783, 0.8771], ["Sr", 0.1249, 0.0946, 0.0498], ["O", 0.0717, 0.2761, 0.7079], ["O", 0.987, 0.0286, 0.6307], ["O", 0.1115, 0.2492, 0.1788], ["Sr", 0.151, 0.8382, 0.1043], ["O", 0.0883, 0.9492, 0.9283], ["O", 0.1117, 0.6559, 0.7526], ["Mg", 0.4746, 0.2707, 0.4051], ["Sr", 0.9299, 0.3495, 0.5789], ["Sr", 0.8112, 0.9617, 0.6588], ["Sr", 0.6704, 0.9365, 0.4006], ["O", 0.4537, 0.6922, 0.2688], ["O", 0.6169, 0.4936, 0.1164], ["O", 0.2456, 0.0552, 0.6637], ["Sr", 0.5144, 0.6081, 0.4516], ["O", 0.6527, 0.8443, 0.7218], ["O", 0.3833, 0.7665, 0.7997], ["O", 0.188, 0.7613, 0.2724], ["O", 0.7903, 0.8079, 0.5108], ["O", 0.3254, 0.2225, 0.3832], ["Sr", 0.4679, 0.8739, 0.6777], ["Mg", 0.5259, 0.4357, 0.2852], ["Mg", 0.5813, 0.6273, 0.1957], ["Sr", 0.359, 0.8021, 0.3866], ["O", 0.6555, 0.6175, 0.5766], ["O", 0.7952, 0.8774, 0.9384], ["O", 0.528, 0.8379, 0.503], ["O", 0.7459, 0.3155, 0.6387], ["O", 0.5161, 0.9879, 0.2862], ["O", 0.6401, 0.5418, 0.3232], ["Sr", 0.9868, 0.6088, 0.1827], ["Mg", 0.3472, 0.1139, 0.7633], ["O", 0.0331, 0.8325, 0.4486], ["Sr", 0.3013, 0.6137, 0.1899], ["Mg", 0.1169, 0.8861, 0.3351], ["Sr", 0.1192, 0.6478, 0.3987], ["Sr", 0.4721, 0.6662, 0.9464], ["Sr", 0.4445, 0.8671, 0.149], ["Sr", 0.7486, 0.4011, 0.2341], ["Sr", 0.5723, 0.1247, 0.1704], ["O", 0.1153, 0.4218, 0.8963], ["O", 0.4042, 0.4532, 0.1892]]}, "run_times": ["r²SCAN and HSE06 on the channel's crystal in our DFT code (4 atoms): 11 s on 16 vCPUs (Intel Xeon).", "melt and quench of the insulator on the channel with PET-MAD, 10 runs (287 atoms): 663 to 1,899 s each on 16 vCPUs (AMD EPYC, Intel Xeon).", "r²SCAN relaxation of the stack in our DFT code, 10 runs (377 atoms): 468 to 1,275 s each on 16 vCPUs (AMD EPYC, Intel Xeon).", "melt, quench and vibrations of the glass with PET-MAD, on its energy's gradient, 6 runs (110 atoms): 3,801 to 3,908 s each on 4 vCPUs (AMD EPYC).", "r²SCAN relaxation of the glass in our DFT code, 6 runs (110 atoms): 100 to 618 s each on 16 vCPUs (AMD EPYC, Intel Xeon).", "levels of the glass in our DFT code, once with HSE06 and twice with dielectric-dependent PBE0, 6 runs (110 atoms): 324 to 875 s each on 16 vCPUs (AMD EPYC, Intel Xeon)."]}